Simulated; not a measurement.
{"formula": "Li2ScPuO6", "space_group": "R3", "property": "effective masses", "method": {"name": "r²SCAN without spin–orbit coupling or phonons, as the bare bands' conductivity masses, averaged over each edge's carriers at 300 K", "program": "The DFT code and BoltzTraP2 26.3.1", "known_error": "We have no test on magnets or on bands as narrow as its electrons', whose masses depend strongly on the functional, and whose real carriers often hop as small polarons."}, "notes": ["A carrier's mass is the harmonic mean over directions.", "The distance to the next band is the least at one k-point, among the states within 0.1 eV of the edge.", "The moments are held in their order, which a real crystal may have lost at 300 K. Another order, even of nearly the same energy, can halve or double a heavy mass.", "In reality an actinide's 5f bands are much changed by spin–orbit coupling and by correlation, which are left out, so the figures for any edge that is made of them are only a rough guide.", "The remaining notes are on the crystal's structure and ground state.", "A partly filled 5f shell has several states in r²SCAN, and a calculation can end in one that is up to 0.1 eV per atom above the lowest, with another gap and another ranking of the magnetic orders.", "r²SCAN puts the filled 5f levels of plutonium too high and the empty ones too low, so the real gap may be much wider than r²SCAN's, as it was by 1.5 to 2 eV in our tests of three dioxides.", "With spin–orbit coupling a gap in r²SCAN is usually too narrow, so it needn't be nearer the real one than the gap without.", "r²SCAN can choose the wrong magnetic order, or give one to a crystal that really has none."], "caution": "The crystal's structure or ground state is in some doubt; see the notes after the results.", "structure": {"cell": {"a": 5.241, "c": 14.164}, "sites": [["Li", "3a", 0, 0, 0], ["Li", "3a", 0, 0, 0.4875], ["Sc", "3a", 0, 0, 0.2102], ["Pu", "3a", 0, 0, 0.706], ["O", "9b", 0.0334, 0.3359, 0.7824], ["O", "9b", 0.0383, 0.6833, 0.2875]], "relaxed_in": "r²SCAN", "starting_structure": "a calculated one from the Alexandria database"}, "values": {"electron_mass_mₑ": 12, "electron_masses_by_direction_mₑ": {"in the ab plane": 12, "along c": 12}, "electron_density_of_states_mass_mₑ": 13, "effective_density_of_conduction_states_at_300_K_per_cm3": 1.2e+21, "distance_to_the_next_conduction_band_of_its_spin_eV": 0.02, "hole_mass_mₑ": 2.8, "hole_masses_by_direction_mₑ": {"in the ab plane": 2.9, "along c": 2.5}, "hole_density_of_states_mass_mₑ": 8.8, "effective_density_of_valence_states_at_300_K_per_cm3": 6.6e+20, "distance_to_the_next_valence_band_of_its_spin_eV": 0.01}, "ground_state": {"method": "r²SCAN", "program": "dft", "energy_above_hull_meV_per_atom": 42, "magnetic_order": "antiferromagnetic", "kind_of_order_is_decided_in_this_method": false}, "notes_on_the_results": {"notes": ["The magnetic cell is twice as large as the crystal's primitive cell. That folds the bands, so the next band can be the same one, brought from another wavevector.", "The remaining notes are on the crystal's structure and ground state.", "The ground state's moments on plutonium are the spins alone, without the orbital moments that spin–orbit coupling brings. The real moments on plutonium, and their order, may be quite different, or they may vanish.", "The magnetic order is undecided, since the lowest states are too close to rank with confidence.", "The gap depends on the order: in r²SCAN and on the same k-points, another state, with a net moment of 1.0 μB per formula unit, has a gap that is 0.07 eV narrower."]}, "run_times": {"this_property": ["r²SCAN single point with band energies, 6 runs (20 atoms, 196 k-points, spin-polarised): from 62 s (bands at 1 k-point) to 3.8 min (bands at 276 k-points) on 16 vCPUs (Intel Xeon), summing to 14 min.", "BoltzTraP2, band interpolation and Boltzmann transport (20 atoms, 24 bands, 569 irreducible k-points): 13 s on 4 vCPUs (Intel Xeon).", "Together these used 3.8 vCPU-hours."]}}